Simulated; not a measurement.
{"formula": "LiAlAs2O7", "space_group": "C2", "property": "electronic permittivity and Born charges", "method": {"name": "HSE06 perturbation theory, with the ions held, on the structure from r²SCAN", "program": "dft", "known_error": "In our tests of HSE06 on 19 crystals without moments, the electronic permittivity was typically 2% from the measured one, and at worst 35% too low."}, "notes": ["The indices and the reflectance, at normal incidence, hold well below the gap and above the vibrations, and the polarisability is by Clausius and Mossotti's relation. A single permittivity is a mean over directions, and the single index and the reflectance follow from the mean electronic permittivity. The principal indices are listed lowest first, and the birefringence is their spread.", "Tensors have x along a and y in the plane of a and b, and a Born tensor is that of the atom at its site's listed position, with a row for each direction of the field. An element's sites are numbered in the structure's order.", "The structure's stability wasn't tested in HSE06.", "The remaining notes are on the crystal's structure and ground state.", "The gap in r²SCAN is typically 20 to 30% too narrow, by our tests."], "structure": {"cell": {"a": 6.595, "b": 8.008, "c": 4.642, "beta": 104.28}, "sites": [["Li", "2a", 0, 0, 0], ["Al", "2a", 0, 0.3749, 0], ["As", "4c", 0.2142, 0.7175, 0.406], ["O", "2b", 0, 0.8115, 0.5], ["O", "4c", 0.1056, 0.1972, 0.2706], ["O", "4c", 0.1487, 0.5302, 0.2641], ["O", "4c", 0.2459, 0.3583, 0.8418]], "relaxed_in": "r²SCAN", "starting_structure": "a calculated one from the Materials Project"}, "values": {"electronic_permittivity": 2.98, "refractive_index": 1.73, "principal_refractive_indices": [1.721, 1.723, 1.739], "birefringence": 0.019, "reflectance_below_the_gap": 0.071, "electronic_polarisability_Å3_per_formula_unit": 11.3, "electronic_permittivity_tensor": [[3.02, 0, -0.02], [0, 2.96, 0], [-0.02, 0, 2.98]], "born_charges_e": [{"site": "Li", "mean": 1.19, "tensor": [[1.05, 0, 0.08], [0, 1.29, 0], [0.19, 0, 1.24]]}, {"site": "Al", "mean": 3.47, "tensor": [[3.31, 0, 0.2], [0, 3.34, 0], [-0.27, 0, 3.75]]}, {"site": "As", "mean": 3.73, "tensor": [[4.21, -0.23, -0.14], [0.33, 3.59, 0.23], [0.01, 0.27, 3.4]]}, {"site": "O1", "mean": -1.8, "tensor": [[-3.07, 0, 0.57], [0, -1.16, 0], [0.51, 0, -1.17]]}, {"site": "O2", "mean": -1.74, "tensor": [[-1.68, 0.03, -0.49], [0.08, -1.45, 0.1], [-0.36, 0.21, -2.08]]}, {"site": "O3", "mean": -1.75, "tensor": [[-1.29, -0.18, -0.16], [-0.35, -2.36, -0.66], [-0.19, -0.64, -1.6]]}, {"site": "O4", "mean": -1.68, "tensor": [[-1.89, 0.18, 0.36], [0.34, -1.51, -0.36], [0.34, -0.35, -1.63]]}]}, "ground_state": {"method": "r²SCAN", "program": "dft", "energy_above_hull_meV_per_atom": 0, "magnetic_order": "none"}, "run_times": {"this_property": ["HSE06 single point (11 atoms, 24 k-points): 9 s on 16 vCPUs (AMD EPYC).", "HSE06 DFPT permittivity and Born charges with their ground state (11 atoms, 24 k-points, further k-points of its own for the field's response): 35 s on 16 vCPUs (AMD EPYC).", "Together these used 12 vCPU-minutes."]}}